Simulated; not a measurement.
{"material": "amorphous Zn₀.₇Hf₀.₃O₁.₃ on 4H-SiC", "family": "amorphous insulators on GaN and silicon carbide", "design": {"channel": "4H-SiC", "host": "Zn", "guest": "Hf", "share": 0.3, "nitrogen": 0}, "what": "one periodic stack of amorphous Zn₀.₇Hf₀.₃O₁.₃ and 4H-SiC(0001), with two interfaces", "formula": "Hf15Zn35C120H24O77Si120", "method": "Quenched from the melt with the learned potential PET-MAD, and partly relaxed in r²SCAN with the channel's inner planes held. The barriers use this stack's line-up, HSE06 edges for the channel, and dielectric-dependent PBE0 edges for the vibrating glass. The channel is two mirrored halves, whose backs are capped with hydrogen and face each other across a gap.", "check_against_measurements": {"summary": "Barriers for holes were compared with 18 photoemission values from three groups, mostly of simple oxides on GaN. A change of insulator within one group's values was 0.63 eV off, against 1.03 eV for predicting no change, but among the metal oxides alone it was hardly better than predicting no change. Barriers for electrons failed the same check (1.6 eV off, no better than no change), and oxynitrides, the interface's own dipole and the other properties are unchecked.", "properties": {"barrier for holes": {"bar": "missed, with an error in a change of 0.63 eV, where 0.5 was allowed and predicting no change gives 1.03", "least_change_taken_as_resolved": "0.65 eV"}}, "failed": {"barrier for electrons": "an error in a change of 1.63 eV, against a bar of 0.50 and 1.60 for predicting no change"}}, "known_limit": "Against 12 measured cases on GaN and SiC, ten of this method's conduction edges were within about 0.8 eV, as often high as low. MgO's was about 3 eV too low, and that of an oxide of Al and Ti 1.5 eV too high. So a change in the barrier for electrons between insulators was no better than predicting none.", "caveats": ["By our own rule, a cell is partly crystallised if its cations' strongest Bragg peak is over half a perfect crystal's. Glassy ones have 0.15 to 0.4 of it, and some lie between.", "The hybrid's gaps of these glasses can miss those of real films by about 2 eV either way. Silica's is 9.9 eV against a measured 8.9 (Afanas'ev and Stesmans, 2000), and MgO's barriers on GaN are 2.3 eV for holes and 0.1 for electrons, against a measured 1.2 and 2.8 (Supardan and colleagues, 2019)."], "quench_ps": 14.4, "partly_crystallised": false, "strongest_bragg_peak_of_the_cations": 0.208, "barriers_ev": {"electrons": -0.643, "holes": 1.778}, "r2scan_gap_at_one_k_point_ev": 2.018, "largest_force_left_ev_angstrom": 0.104, "structure_from_learned_potential": {"lattice_angstrom": [[9.228, 5.328, 0.0], [-9.228, 5.328, 0.0], [0.0, 0.0, 45.983]], "sites_fractional": [["Si", 0.0014, 0.5029, 0.5956], ["Si", 0.1705, 0.8382, 0.5978], ["Si", 0.9998, 0.0017, 0.596], ["Si", 0.166, 0.3345, 0.5963], ["Si", 0.334, 0.6684, 0.5967], ["Si", 0.3353, 0.1698, 0.5958], ["Si", 0.5003, 0.5003, 0.5975], ["Si", 0.6681, 0.837, 0.5963], ["Si", 0.5011, 0.0044, 0.595], ["Si", 0.6719, 0.3377, 0.5963], ["Si", 0.8335, 0.6661, 0.5956], ["Si", 0.8326, 0.1686, 0.5958], ["C", 0.169, 0.6711, 0.583], ["C", 0.3332, 0.0024, 0.5821], ["C", 0.1665, 0.168, 0.5827], ["C", 0.3339, 0.501, 0.5833], ["C", 0.5007, 0.8349, 0.5825], ["C", 0.5028, 0.3362, 0.583], ["C", 0.6663, 0.6681, 0.5832], ["C", 0.8343, 0.0019, 0.5823], ["C", 0.6683, 0.1702, 0.582], ["C", 0.8351, 0.5024, 0.5815], ["C", 0.0018, 0.8352, 0.5834], ["C", 0.0004, 0.3348, 0.5824], ["Si", 0.1673, 0.6679, 0.5417], ["Si", 0.3329, 0.0001, 0.5413], ["Si", 0.1664, 0.1668, 0.5414], ["Si", 0.3334, 0.5001, 0.5417], ["Si", 0.5, 0.8332, 0.5414], ["Si", 0.5006, 0.334, 0.5416], ["Si", 0.6661, 0.6666, 0.5416], ["Si", 0.8334, 0.0002, 0.5413], ["Si", 0.667, 0.1675, 0.5412], ["Si", 0.8334, 0.5002, 0.541], ["Si", 0.0007, 0.8337, 0.5417], ["Si", 1.0, 0.3334, 0.5413], ["C", 0.1667, 0.5, 0.5276], ["C", 0.3333, 0.8333, 0.5276], ["C", 0.1667, 1.0, 0.5276], ["C", 0.3333, 0.3333, 0.5276], ["C", 0.5, 0.6667, 0.5276], ["C", 0.5, 0.1667, 0.5276], ["C", 0.6667, 0.5, 0.5276], ["C", 0.8333, 0.8333, 0.5276], ["C", 0.6667, 1.0, 0.5276], ["C", 0.8333, 0.3333, 0.5276], ["C", 0.0, 0.6667, 0.5276], ["C", 0.0, 0.1667, 0.5276], ["Si", 0.1667, 0.5, 0.4864], ["Si", 0.3333, 0.8333, 0.4864], ["Si", 0.1667, 1.0, 0.4864], ["Si", 0.3333, 0.3333, 0.4864], ["Si", 0.5, 0.6667, 0.4864], ["Si", 0.5, 0.1667, 0.4864], ["Si", 0.6667, 0.5, 0.4864], ["Si", 0.8333, 0.8333, 0.4864], ["Si", 0.6667, 1.0, 0.4864], ["Si", 0.8333, 0.3333, 0.4864], ["Si", 0.0, 0.6667, 0.4864], ["Si", 0.0, 0.1667, 0.4864], ["C", 0.1667, 0.6667, 0.4727], ["C", 0.3333, 0.0, 0.4727], ["C", 0.1667, 0.1667, 0.4727], ["C", 0.3333, 0.5, 0.4727], ["C", 0.5, 0.8333, 0.4727], ["C", 0.5, 0.3333, 0.4727], ["C", 0.6667, 0.6667, 0.4727], ["C", 0.8333, 0.0, 0.4727], ["C", 0.6667, 0.1667, 0.4727], ["C", 0.8333, 0.5, 0.4727], ["C", 0.0, 0.8333, 0.4727], ["C", 0.0, 0.3333, 0.4727], ["Si", 0.1667, 0.6667, 0.4317], ["Si", 0.3333, 0.0, 0.4317], ["Si", 0.1667, 0.1667, 0.4317], ["Si", 0.3333, 0.5, 0.4317], ["Si", 0.5, 0.8333, 0.4317], ["Si", 0.5, 0.3333, 0.4317], ["Si", 0.6667, 0.6667, 0.4317], ["Si", 0.8333, 0.0, 0.4317], ["Si", 0.6667, 0.1667, 0.4317], ["Si", 0.8333, 0.5, 0.4317], ["Si", 0.0, 0.8333, 0.4317], ["Si", 0.0, 0.3333, 0.4317], ["C", 1.0, 0.5, 0.4181], ["C", 0.1667, 0.8333, 0.4181], ["C", 0.0, 0.0, 0.4181], ["C", 0.1667, 0.3333, 0.4181], ["C", 0.3333, 0.6667, 0.4181], ["C", 0.3333, 0.1667, 0.4181], ["C", 0.5, 0.5, 0.4181], ["C", 0.6667, 0.8333, 0.4181], ["C", 0.5, 1.0, 0.4181], ["C", 0.6667, 0.3333, 0.4181], ["C", 0.8333, 0.6667, 0.4181], ["C", 0.8333, 0.1667, 0.4181], ["Si", 1.0, 0.5, 0.3769], ["Si", 0.1667, 0.8333, 0.3769], ["Si", 0.0, 0.0, 0.3769], ["Si", 0.1667, 0.3333, 0.3769], ["Si", 0.3333, 0.6667, 0.3769], ["Si", 0.3333, 0.1667, 0.3769], ["Si", 0.5, 0.5, 0.3769], ["Si", 0.6667, 0.8333, 0.3769], ["Si", 0.5, 1.0, 0.3769], ["Si", 0.6667, 0.3333, 0.3769], ["Si", 0.8333, 0.6667, 0.3769], ["Si", 0.8333, 0.1667, 0.3769], ["C", 0.1667, 0.6667, 0.3632], ["C", 0.3333, 0.0, 0.3632], ["C", 0.1667, 0.1667, 0.3632], ["C", 0.3333, 0.5, 0.3632], ["C", 0.5, 0.8333, 0.3632], ["C", 0.5, 0.3333, 0.3632], ["C", 0.6667, 0.6667, 0.3632], ["C", 0.8333, 0.0, 0.3632], ["C", 0.6667, 0.1667, 0.3632], ["C", 0.8333, 0.5, 0.3632], ["C", 0.0, 0.8333, 0.3632], ["C", 0.0, 0.3333, 0.3632], ["H", 0.1667, 0.6667, 0.34], ["H", 0.3333, 0.0, 0.34], ["H", 0.1667, 0.1667, 0.34], ["H", 0.3333, 0.5, 0.34], ["H", 0.5, 0.8333, 0.34], ["H", 0.5, 0.3333, 0.34], ["H", 0.6667, 0.6667, 0.34], ["H", 0.8333, 0.0, 0.34], ["H", 0.6667, 0.1667, 0.34], ["H", 0.8333, 0.5, 0.34], ["H", 0.0, 0.8333, 0.34], ["H", 0.0, 0.3333, 0.34], ["Si", 0.9989, 0.5009, 0.9995], ["Si", 0.1657, 0.8357, 0.9997], ["Si", 0.9991, 0.9997, 0.9996], ["Si", 0.1642, 0.3348, 0.9985], ["Si", 0.3306, 0.6672, 0.9999], ["Si", 0.3352, 0.1691, 0.0007], ["Si", 0.4967, 0.497, 0.9987], ["Si", 0.6652, 0.8324, 0.0002], ["Si", 0.4997, 0.9972, 0.0003], ["Si", 0.6633, 0.3309, 0.0011], ["Si", 0.8313, 0.666, 0.0001], ["Si", 0.8335, 0.1678, 0.0], ["C", 0.165, 0.668, 0.0132], ["C", 0.3336, 0.0001, 0.0133], ["C", 0.1657, 0.1679, 0.0128], ["C", 0.3316, 0.5004, 0.0128], ["C", 0.4982, 0.8314, 0.0137], ["C", 0.4999, 0.3345, 0.0142], ["C", 0.6639, 0.6648, 0.0132], ["C", 0.8328, 0.0002, 0.0132], ["C", 0.6652, 0.165, 0.0139], ["C", 0.8317, 0.4988, 0.0133], ["C", 0.9991, 0.8334, 0.0136], ["C", 0.9992, 0.3346, 0.0133], ["Si", 0.1663, 0.6668, 0.0546], ["Si", 0.3333, 0.9999, 0.0547], ["Si", 0.1663, 0.1671, 0.0543], ["Si", 0.3331, 0.5, 0.0543], ["Si", 0.4996, 0.8328, 0.0548], ["Si", 0.5, 0.3339, 0.055], ["Si", 0.6659, 0.6661, 0.0545], ["Si", 0.8335, 0.0001, 0.0546], ["Si", 0.6664, 0.1663, 0.0549], ["Si", 0.8332, 0.4998, 0.0547], ["Si", 0.9999, 0.8334, 0.0547], ["Si", 0.0001, 0.3337, 0.0545], ["C", 0.1667, 0.5, 0.0683], ["C", 0.3333, 0.8333, 0.0683], ["C", 0.1667, 1.0, 0.0683], ["C", 0.3333, 0.3333, 0.0683], ["C", 0.5, 0.6667, 0.0683], ["C", 0.5, 0.1667, 0.0683], ["C", 0.6667, 0.5, 0.0683], ["C", 0.8333, 0.8333, 0.0683], ["C", 0.6667, 1.0, 0.0683], ["C", 0.8333, 0.3333, 0.0683], ["C", 0.0, 0.6667, 0.0683], ["C", 0.0, 0.1667, 0.0683], ["Si", 0.1667, 0.5, 0.1095], ["Si", 0.3333, 0.8333, 0.1095], ["Si", 0.1667, 1.0, 0.1095], ["Si", 0.3333, 0.3333, 0.1095], ["Si", 0.5, 0.6667, 0.1095], ["Si", 0.5, 0.1667, 0.1095], ["Si", 0.6667, 0.5, 0.1095], ["Si", 0.8333, 0.8333, 0.1095], ["Si", 0.6667, 1.0, 0.1095], ["Si", 0.8333, 0.3333, 0.1095], ["Si", 0.0, 0.6667, 0.1095], ["Si", 0.0, 0.1667, 0.1095], ["C", 0.1667, 0.6667, 0.1232], ["C", 0.3333, 0.0, 0.1232], ["C", 0.1667, 0.1667, 0.1232], ["C", 0.3333, 0.5, 0.1232], ["C", 0.5, 0.8333, 0.1232], ["C", 0.5, 0.3333, 0.1232], ["C", 0.6667, 0.6667, 0.1232], ["C", 0.8333, 0.0, 0.1232], ["C", 0.6667, 0.1667, 0.1232], ["C", 0.8333, 0.5, 0.1232], ["C", 0.0, 0.8333, 0.1232], ["C", 0.0, 0.3333, 0.1232], ["Si", 0.1667, 0.6667, 0.1643], ["Si", 0.3333, 0.0, 0.1643], ["Si", 0.1667, 0.1667, 0.1643], ["Si", 0.3333, 0.5, 0.1643], ["Si", 0.5, 0.8333, 0.1643], ["Si", 0.5, 0.3333, 0.1643], ["Si", 0.6667, 0.6667, 0.1643], ["Si", 0.8333, 0.0, 0.1643], ["Si", 0.6667, 0.1667, 0.1643], ["Si", 0.8333, 0.5, 0.1643], ["Si", 0.0, 0.8333, 0.1643], ["Si", 0.0, 0.3333, 0.1643], ["C", 1.0, 0.5, 0.1778], ["C", 0.1667, 0.8333, 0.1778], ["C", 0.0, 0.0, 0.1778], ["C", 0.1667, 0.3333, 0.1778], ["C", 0.3333, 0.6667, 0.1778], ["C", 0.3333, 0.1667, 0.1778], ["C", 0.5, 0.5, 0.1778], ["C", 0.6667, 0.8333, 0.1778], ["C", 0.5, 1.0, 0.1778], ["C", 0.6667, 0.3333, 0.1778], ["C", 0.8333, 0.6667, 0.1778], ["C", 0.8333, 0.1667, 0.1778], ["Si", 1.0, 0.5, 0.219], ["Si", 0.1667, 0.8333, 0.219], ["Si", 0.0, 0.0, 0.219], ["Si", 0.1667, 0.3333, 0.219], ["Si", 0.3333, 0.6667, 0.219], ["Si", 0.3333, 0.1667, 0.219], ["Si", 0.5, 0.5, 0.219], ["Si", 0.6667, 0.8333, 0.219], ["Si", 0.5, 1.0, 0.219], ["Si", 0.6667, 0.3333, 0.219], ["Si", 0.8333, 0.6667, 0.219], ["Si", 0.8333, 0.1667, 0.219], ["C", 0.1667, 0.6667, 0.2327], ["C", 0.3333, 0.0, 0.2327], ["C", 0.1667, 0.1667, 0.2327], ["C", 0.3333, 0.5, 0.2327], ["C", 0.5, 0.8333, 0.2327], ["C", 0.5, 0.3333, 0.2327], ["C", 0.6667, 0.6667, 0.2327], ["C", 0.8333, 0.0, 0.2327], ["C", 0.6667, 0.1667, 0.2327], ["C", 0.8333, 0.5, 0.2327], ["C", 0.0, 0.8333, 0.2327], ["C", 0.0, 0.3333, 0.2327], ["H", 0.1667, 0.6667, 0.256], ["H", 0.3333, 0.0, 0.256], ["H", 0.1667, 0.1667, 0.256], ["H", 0.3333, 0.5, 0.256], ["H", 0.5, 0.8333, 0.256], ["H", 0.5, 0.3333, 0.256], ["H", 0.6667, 0.6667, 0.256], ["H", 0.8333, 0.0, 0.256], ["H", 0.6667, 0.1667, 0.256], ["H", 0.8333, 0.5, 0.256], ["H", 0.0, 0.8333, 0.256], ["H", 0.0, 0.3333, 0.256], ["Zn", 0.9963, 0.18, 0.6533], ["O", 0.7463, 0.9833, 0.8529], ["Zn", 0.8266, 0.8299, 0.9451], ["O", 0.2357, 0.8431, 0.7102], ["Zn", 0.3427, 0.4935, 0.7201], ["O", 0.4349, 0.9017, 0.8516], ["O", 0.0895, 0.8327, 0.81], ["O", 0.8061, 0.8079, 0.9039], ["O", 0.8294, 0.3183, 0.9143], ["O", 0.7939, 0.5988, 0.8508], ["O", 0.2889, 0.8185, 0.9036], ["O", 0.001, 0.0044, 0.6327], ["Hf", 0.1926, 0.2492, 0.8833], ["O", 0.663, 0.0305, 0.9058], ["O", 0.4231, 0.6231, 0.686], ["Zn", 0.5063, 0.8213, 0.9416], ["Zn", 0.5065, 0.3193, 0.6544], ["Hf", 0.8012, 0.6284, 0.8914], ["O", 0.5109, 0.4912, 0.7964], ["Zn", 0.005, 0.3168, 0.9357], ["O", 0.0769, 0.0235, 0.6901], ["O", 0.9712, 0.6465, 0.9127], ["O", 0.186, 0.5397, 0.9129], ["O", 0.6702, 0.5008, 0.7405], ["O", 0.6706, 0.0641, 0.7973], ["Hf", 0.6621, 0.1608, 0.9383], ["O", 0.6856, 0.3527, 0.6319], ["Hf", 0.4516, 0.3133, 0.9302], ["O", 0.9329, 0.2639, 0.84], ["O", 0.6563, 0.3225, 0.9648], ["O", 0.6542, 0.4673, 0.9145], ["O", 0.9252, 0.854, 0.7395], ["Zn", 0.7627, 0.2493, 0.8174], ["Hf", 0.8789, 0.9935, 0.7172], ["O", 0.1696, 0.8426, 0.9635], ["O", 0.509, 0.9279, 0.6833], ["Zn", 0.9284, 0.6415, 0.8218], ["O", 0.1922, 0.3487, 0.6959], ["O", 0.0003, 0.5103, 0.9634], ["O", 0.478, 0.6419, 0.7458], ["Zn", 0.5442, 0.8019, 0.7103], ["O", 0.6617, 0.2213, 0.8561], ["O", 0.3836, 0.3084, 0.8492], ["O", 0.3377, 0.177, 0.6313], ["Zn", 0.8176, 0.4956, 0.9431], ["O", 0.0914, 0.0858, 0.8554], ["O", 0.7382, 0.8006, 0.6896], ["Zn", 0.2404, 0.197, 0.7104], ["O", 0.9895, 0.4808, 0.6896], ["O", 0.2464, 0.1396, 0.9116], ["O", 0.1698, 0.5226, 0.738], ["Zn", 0.6726, 0.0993, 0.7558], ["O", 0.1601, 0.3447, 0.963], ["Hf", 0.6379, 0.6397, 0.7711], ["O", 0.6647, 0.8322, 0.9645], ["O", 0.9978, 0.9917, 0.9638], ["Zn", 0.4216, 0.0212, 0.7061], ["O", 0.3346, 0.6677, 0.6326], ["Zn", 0.9637, 0.87, 0.7811], ["Zn", 0.938, 0.0823, 0.8314], ["Hf", 0.3826, 0.4728, 0.8292], ["O", 0.3251, 0.6737, 0.9635], ["O", 0.2284, 0.4448, 0.8603], ["Zn", 0.4299, 0.1866, 0.7731], ["O", 0.0352, 0.0656, 0.7968], ["Zn", 0.0835, 0.456, 0.8265], ["Zn", 0.3254, 0.5059, 0.94], ["Zn", 0.1883, 0.0269, 0.6546], ["O", 0.4803, 0.4775, 0.9633], ["O", 0.4774, 0.6762, 0.8448], ["O", 0.9326, 0.704, 0.6837], ["O", 0.5023, 0.0085, 0.6301], ["Hf", 0.9987, 0.3326, 0.7172], ["O", 0.4, 0.1869, 0.69], ["Hf", 0.2801, 0.8447, 0.8204], ["Zn", 0.1524, 0.6456, 0.7082], ["Zn", 0.2758, 0.4865, 0.6582], ["O", 0.3427, 0.1734, 0.9655], ["O", 0.6715, 0.4432, 0.6835], ["O", 0.694, 0.9543, 0.7347], ["Zn", 0.6636, 0.0251, 0.654], ["O", 0.9957, 0.5061, 0.6306], ["Zn", 0.7488, 0.6319, 0.7064], ["Hf", 0.7902, 0.4429, 0.7707], ["O", 0.1595, 0.331, 0.6322], ["Hf", 0.5943, 0.881, 0.8202], ["O", 0.361, 0.0721, 0.8113], ["O", 0.9286, 0.4675, 0.803], ["Hf", 0.3154, 0.6594, 0.8771], ["O", 0.5055, 0.164, 0.9143], ["O", 0.8322, 0.6474, 0.783], ["O", 0.6764, 0.8462, 0.6324], ["Zn", 0.5679, 0.6782, 0.6561], ["O", 0.4961, 0.4961, 0.6337], ["O", 0.1736, 0.6585, 0.8438], ["Zn", 0.1812, 0.058, 0.8231], ["O", 0.0055, 0.1739, 0.7414], ["O", 0.8285, 0.1627, 0.6314], ["Hf", 0.1505, 0.6861, 0.9331], ["Hf", 0.8145, 0.1951, 0.8782], ["O", 0.2213, 0.4309, 0.7984], ["O", 0.6255, 0.3091, 0.7945], ["Zn", 0.1503, 0.24, 0.7734], ["Zn", 0.8765, 0.8292, 0.6566], ["O", 0.3858, 0.7834, 0.7945], ["Zn", 0.352, 0.8421, 0.6522], ["O", 0.1836, 0.8534, 0.6341], ["O", 0.8321, 0.1771, 0.9644], ["O", 0.5119, 0.9917, 0.9643], ["Zn", 0.1715, 0.0174, 0.944], ["O", 0.6987, 0.8103, 0.7963], ["O", 0.5251, 0.1412, 0.7404], ["O", 0.8298, 0.6645, 0.9646], ["O", 0.4883, 0.7306, 0.9048], ["O", 0.8906, 0.1545, 0.6892], ["Zn", 0.5653, 0.3149, 0.7167], ["Zn", 0.4525, 0.0044, 0.8881], ["Zn", 0.5152, 0.2453, 0.8364], ["Zn", 0.3032, 0.6054, 0.7713], ["O", 0.837, 0.3208, 0.7439], ["O", 0.833, 0.6603, 0.6314], ["O", 0.364, 0.4103, 0.9084], ["Zn", 0.6732, 0.8579, 0.8875], ["Hf", 0.8619, 0.5162, 0.6596], ["O", 0.3087, 0.2449, 0.7511], ["Zn", 0.0648, 0.8543, 0.7114], ["O", 0.0016, 0.2169, 0.8987]]}, "structure_after_r2scan": {"lattice_angstrom": [[9.228, 5.328, 0.0], [-9.228, 5.328, 0.0], [0.0, 0.0, 45.983]], "sites_fractional": [["Si", 0.0012, 0.5019, 0.5954], ["Si", 0.1702, 0.8371, 0.5977], ["Si", 0.9998, 0.0003, 0.5962], ["Si", 0.1653, 0.333, 0.5961], ["Si", 0.3333, 0.6666, 0.5963], ["Si", 0.3349, 0.169, 0.5956], ["Si", 0.4993, 0.499, 0.5971], ["Si", 0.6674, 0.8362, 0.5962], ["Si", 0.5005, 0.0035, 0.5949], ["Si", 0.6713, 0.3359, 0.5959], ["Si", 0.8332, 0.6648, 0.596], ["Si", 0.832, 0.1674, 0.5958], ["C", 0.1685, 0.6699, 0.5829], ["C", 0.3329, 0.0017, 0.5821], ["C", 0.1661, 0.1667, 0.5826], ["C", 0.3333, 0.4995, 0.583], ["C", 0.5001, 0.8341, 0.5824], ["C", 0.5024, 0.3353, 0.5828], ["C", 0.6662, 0.6671, 0.5835], ["C", 0.8342, 0.001, 0.5825], ["C", 0.6678, 0.1687, 0.5819], ["C", 0.8348, 0.5016, 0.5816], ["C", 0.001, 0.8337, 0.5837], ["C", 0.9999, 0.3337, 0.5824], ["Si", 0.1671, 0.6678, 0.5416], ["Si", 0.3328, 0.9999, 0.5413], ["Si", 0.1662, 0.1664, 0.5414], ["Si", 0.3333, 0.4998, 0.5416], ["Si", 0.4999, 0.8332, 0.5414], ["Si", 0.5005, 0.3338, 0.5415], ["Si", 0.6662, 0.6664, 0.5417], ["Si", 0.8335, 0.0001, 0.5413], ["Si", 0.667, 0.1672, 0.5411], ["Si", 0.8334, 0.5002, 0.541], ["Si", 0.0005, 0.8333, 0.5418], ["Si", 0.9998, 0.3332, 0.5413], ["C", 0.1667, 0.5, 0.5276], ["C", 0.3333, 0.8333, 0.5276], ["C", 0.1667, 1.0, 0.5276], ["C", 0.3333, 0.3333, 0.5276], ["C", 0.5, 0.6667, 0.5276], ["C", 0.5, 0.1667, 0.5276], ["C", 0.6667, 0.5, 0.5276], ["C", 0.8333, 0.8333, 0.5276], ["C", 0.6667, 1.0, 0.5276], ["C", 0.8333, 0.3333, 0.5276], ["C", 0.0, 0.6667, 0.5276], ["C", 0.0, 0.1667, 0.5276], ["Si", 0.1667, 0.5, 0.4864], ["Si", 0.3333, 0.8333, 0.4864], ["Si", 0.1667, 1.0, 0.4864], ["Si", 0.3333, 0.3333, 0.4864], ["Si", 0.5, 0.6667, 0.4864], ["Si", 0.5, 0.1667, 0.4864], ["Si", 0.6667, 0.5, 0.4864], ["Si", 0.8333, 0.8333, 0.4864], ["Si", 0.6667, 1.0, 0.4864], ["Si", 0.8333, 0.3333, 0.4864], ["Si", 0.0, 0.6667, 0.4864], ["Si", 0.0, 0.1667, 0.4864], ["C", 0.1667, 0.6667, 0.4727], ["C", 0.3333, 0.0, 0.4727], ["C", 0.1667, 0.1667, 0.4727], ["C", 0.3333, 0.5, 0.4727], ["C", 0.5, 0.8333, 0.4727], ["C", 0.5, 0.3333, 0.4727], ["C", 0.6667, 0.6667, 0.4727], ["C", 0.8333, 0.0, 0.4727], ["C", 0.6667, 0.1667, 0.4727], ["C", 0.8333, 0.5, 0.4727], ["C", 0.0, 0.8333, 0.4727], ["C", 0.0, 0.3333, 0.4727], ["Si", 0.1667, 0.6667, 0.4317], ["Si", 0.3333, 0.0, 0.4317], ["Si", 0.1667, 0.1667, 0.4317], ["Si", 0.3333, 0.5, 0.4317], ["Si", 0.5, 0.8333, 0.4317], ["Si", 0.5, 0.3333, 0.4317], ["Si", 0.6667, 0.6667, 0.4317], ["Si", 0.8333, 0.0, 0.4317], ["Si", 0.6667, 0.1667, 0.4317], ["Si", 0.8333, 0.5, 0.4317], ["Si", 0.0, 0.8333, 0.4317], ["Si", 0.0, 0.3333, 0.4317], ["C", 1.0, 0.5, 0.4181], ["C", 0.1667, 0.8333, 0.4181], ["C", 0.0, 0.0, 0.4181], ["C", 0.1667, 0.3333, 0.4181], ["C", 0.3333, 0.6667, 0.4181], ["C", 0.3333, 0.1667, 0.4181], ["C", 0.5, 0.5, 0.4181], ["C", 0.6667, 0.8333, 0.4181], ["C", 0.5, 1.0, 0.4181], ["C", 0.6667, 0.3333, 0.4181], ["C", 0.8333, 0.6667, 0.4181], ["C", 0.8333, 0.1667, 0.4181], ["Si", 1.0, 0.5, 0.3769], ["Si", 0.1667, 0.8333, 0.3769], ["Si", 0.0, 0.0, 0.3769], ["Si", 0.1667, 0.3333, 0.3769], ["Si", 0.3333, 0.6667, 0.3769], ["Si", 0.3333, 0.1667, 0.3769], ["Si", 0.5, 0.5, 0.3769], ["Si", 0.6667, 0.8333, 0.3769], ["Si", 0.5, 1.0, 0.3769], ["Si", 0.6667, 0.3333, 0.3769], ["Si", 0.8333, 0.6667, 0.3769], ["Si", 0.8333, 0.1667, 0.3769], ["C", 0.1667, 0.6667, 0.3632], ["C", 0.3333, 0.0, 0.3632], ["C", 0.1667, 0.1667, 0.3632], ["C", 0.3333, 0.5, 0.3632], ["C", 0.5, 0.8333, 0.3632], ["C", 0.5, 0.3333, 0.3632], ["C", 0.6667, 0.6667, 0.3632], ["C", 0.8333, 0.0, 0.3632], ["C", 0.6667, 0.1667, 0.3632], ["C", 0.8333, 0.5, 0.3632], ["C", 0.0, 0.8333, 0.3632], ["C", 0.0, 0.3333, 0.3632], ["H", 0.1667, 0.6667, 0.34], ["H", 0.3333, 0.0, 0.34], ["H", 0.1667, 0.1667, 0.34], ["H", 0.3333, 0.5, 0.34], ["H", 0.5, 0.8333, 0.34], ["H", 0.5, 0.3333, 0.34], ["H", 0.6667, 0.6667, 0.34], ["H", 0.8333, 0.0, 0.34], ["H", 0.6667, 0.1667, 0.34], ["H", 0.8333, 0.5, 0.34], ["H", 0.0, 0.8333, 0.34], ["H", 0.0, 0.3333, 0.34], ["Si", 0.9992, 0.4991, 0.9996], ["Si", 0.1659, 0.8336, 0.9998], ["Si", 0.9994, 0.9981, 0.9996], ["Si", 0.1645, 0.3329, 0.9986], ["Si", 0.3309, 0.6654, 1.0], ["Si", 0.3353, 0.1675, 0.0008], ["Si", 0.4971, 0.4954, 0.9987], ["Si", 0.6657, 0.8309, 0.0002], ["Si", 0.4999, 0.9958, 0.0002], ["Si", 0.6632, 0.3294, 0.0009], ["Si", 0.8317, 0.6644, 0.0001], ["Si", 0.834, 0.1663, 0.0001], ["C", 0.1652, 0.6663, 0.0132], ["C", 0.3337, 0.9986, 0.0133], ["C", 0.1661, 0.1664, 0.0128], ["C", 0.3321, 0.4991, 0.0128], ["C", 0.4985, 0.8301, 0.0137], ["C", 0.5001, 0.333, 0.0142], ["C", 0.6643, 0.6635, 0.0132], ["C", 0.8331, 0.999, 0.0132], ["C", 0.6655, 0.1639, 0.0137], ["C", 0.8318, 0.4972, 0.0132], ["C", 0.9993, 0.8319, 0.0136], ["C", 0.9996, 0.3332, 0.0133], ["Si", 0.1663, 0.6665, 0.0546], ["Si", 0.3334, 0.9996, 0.0546], ["Si", 0.1662, 0.1667, 0.0543], ["Si", 0.3332, 0.4998, 0.0542], ["Si", 0.4996, 0.8325, 0.0547], ["Si", 0.5001, 0.3336, 0.0549], ["Si", 0.6658, 0.6657, 0.0544], ["Si", 0.8335, 0.9998, 0.0545], ["Si", 0.6663, 0.1661, 0.0548], ["Si", 0.833, 0.4994, 0.0546], ["Si", 0.9999, 0.8331, 0.0546], ["Si", 0.0001, 0.3334, 0.0545], ["C", 0.1667, 0.5, 0.0683], ["C", 0.3333, 0.8333, 0.0683], ["C", 0.1667, 1.0, 0.0683], ["C", 0.3333, 0.3333, 0.0683], ["C", 0.5, 0.6667, 0.0683], ["C", 0.5, 0.1667, 0.0683], ["C", 0.6667, 0.5, 0.0683], ["C", 0.8333, 0.8333, 0.0683], ["C", 0.6667, 1.0, 0.0683], ["C", 0.8333, 0.3333, 0.0683], ["C", 0.0, 0.6667, 0.0683], ["C", 0.0, 0.1667, 0.0683], ["Si", 0.1667, 0.5, 0.1095], ["Si", 0.3333, 0.8333, 0.1095], ["Si", 0.1667, 1.0, 0.1095], ["Si", 0.3333, 0.3333, 0.1095], ["Si", 0.5, 0.6667, 0.1095], ["Si", 0.5, 0.1667, 0.1095], ["Si", 0.6667, 0.5, 0.1095], ["Si", 0.8333, 0.8333, 0.1095], ["Si", 0.6667, 1.0, 0.1095], ["Si", 0.8333, 0.3333, 0.1095], ["Si", 0.0, 0.6667, 0.1095], ["Si", 0.0, 0.1667, 0.1095], ["C", 0.1667, 0.6667, 0.1232], ["C", 0.3333, 0.0, 0.1232], ["C", 0.1667, 0.1667, 0.1232], ["C", 0.3333, 0.5, 0.1232], ["C", 0.5, 0.8333, 0.1232], ["C", 0.5, 0.3333, 0.1232], ["C", 0.6667, 0.6667, 0.1232], ["C", 0.8333, 0.0, 0.1232], ["C", 0.6667, 0.1667, 0.1232], ["C", 0.8333, 0.5, 0.1232], ["C", 0.0, 0.8333, 0.1232], ["C", 0.0, 0.3333, 0.1232], ["Si", 0.1667, 0.6667, 0.1643], ["Si", 0.3333, 0.0, 0.1643], ["Si", 0.1667, 0.1667, 0.1643], ["Si", 0.3333, 0.5, 0.1643], ["Si", 0.5, 0.8333, 0.1643], ["Si", 0.5, 0.3333, 0.1643], ["Si", 0.6667, 0.6667, 0.1643], ["Si", 0.8333, 0.0, 0.1643], ["Si", 0.6667, 0.1667, 0.1643], ["Si", 0.8333, 0.5, 0.1643], ["Si", 0.0, 0.8333, 0.1643], ["Si", 0.0, 0.3333, 0.1643], ["C", 1.0, 0.5, 0.1778], ["C", 0.1667, 0.8333, 0.1778], ["C", 0.0, 0.0, 0.1778], ["C", 0.1667, 0.3333, 0.1778], ["C", 0.3333, 0.6667, 0.1778], ["C", 0.3333, 0.1667, 0.1778], ["C", 0.5, 0.5, 0.1778], ["C", 0.6667, 0.8333, 0.1778], ["C", 0.5, 1.0, 0.1778], ["C", 0.6667, 0.3333, 0.1778], ["C", 0.8333, 0.6667, 0.1778], ["C", 0.8333, 0.1667, 0.1778], ["Si", 1.0, 0.5, 0.219], ["Si", 0.1667, 0.8333, 0.219], ["Si", 0.0, 0.0, 0.219], ["Si", 0.1667, 0.3333, 0.219], ["Si", 0.3333, 0.6667, 0.219], ["Si", 0.3333, 0.1667, 0.219], ["Si", 0.5, 0.5, 0.219], ["Si", 0.6667, 0.8333, 0.219], ["Si", 0.5, 1.0, 0.219], ["Si", 0.6667, 0.3333, 0.219], ["Si", 0.8333, 0.6667, 0.219], ["Si", 0.8333, 0.1667, 0.219], ["C", 0.1667, 0.6667, 0.2327], ["C", 0.3333, 0.0, 0.2327], ["C", 0.1667, 0.1667, 0.2327], ["C", 0.3333, 0.5, 0.2327], ["C", 0.5, 0.8333, 0.2327], ["C", 0.5, 0.3333, 0.2327], ["C", 0.6667, 0.6667, 0.2327], ["C", 0.8333, 0.0, 0.2327], ["C", 0.6667, 0.1667, 0.2327], ["C", 0.8333, 0.5, 0.2327], ["C", 0.0, 0.8333, 0.2327], ["C", 0.0, 0.3333, 0.2327], ["H", 0.1667, 0.6667, 0.256], ["H", 0.3333, 0.0, 0.256], ["H", 0.1667, 0.1667, 0.256], ["H", 0.3333, 0.5, 0.256], ["H", 0.5, 0.8333, 0.256], ["H", 0.5, 0.3333, 0.256], ["H", 0.6667, 0.6667, 0.256], ["H", 0.8333, 0.0, 0.256], ["H", 0.6667, 0.1667, 0.256], ["H", 0.8333, 0.5, 0.256], ["H", 0.0, 0.8333, 0.256], ["H", 0.0, 0.3333, 0.256], ["Zn", 0.995, 0.1774, 0.6524], ["O", 0.7457, 0.9715, 0.853], ["Zn", 0.8271, 0.8263, 0.9455], ["O", 0.2326, 0.827, 0.7122], ["Zn", 0.3431, 0.489, 0.7188], ["O", 0.4352, 0.89, 0.8517], ["O", 0.09, 0.8176, 0.8099], ["O", 0.8085, 0.803, 0.9042], ["O", 0.8313, 0.3127, 0.9138], ["O", 0.7965, 0.5902, 0.8512], ["O", 0.2895, 0.8102, 0.9031], ["O", 0.0032, 0.0024, 0.633], ["Hf", 0.1917, 0.238, 0.8837], ["O", 0.6627, 0.0245, 0.9058], ["O", 0.4329, 0.6131, 0.685], ["Zn", 0.5061, 0.8177, 0.9422], ["Zn", 0.5058, 0.3105, 0.6543], ["Hf", 0.8043, 0.6237, 0.8917], ["O", 0.5106, 0.4816, 0.796], ["Zn", 0.0067, 0.3122, 0.9358], ["O", 0.0746, 0.006, 0.6906], ["O", 0.9741, 0.6414, 0.9126], ["O", 0.1854, 0.5314, 0.9131], ["O", 0.6704, 0.4875, 0.7404], ["O", 0.6724, 0.0507, 0.7971], ["Hf", 0.6642, 0.1583, 0.9385], ["O", 0.6847, 0.3484, 0.6316], ["Hf", 0.4544, 0.3089, 0.9303], ["O", 0.9338, 0.2496, 0.8401], ["O", 0.6558, 0.3195, 0.9644], ["O", 0.6568, 0.4633, 0.9146], ["O", 0.9208, 0.8412, 0.7404], ["Zn", 0.7649, 0.2358, 0.8174], ["Hf", 0.8777, 0.9809, 0.7172], ["O", 0.1699, 0.8378, 0.9635], ["O", 0.5055, 0.9164, 0.6828], ["Zn", 0.9286, 0.6274, 0.822], ["O", 0.1947, 0.3343, 0.6968], ["O", 0.001, 0.507, 0.9634], ["O", 0.4794, 0.6309, 0.7453], ["Zn", 0.5422, 0.7915, 0.7095], ["O", 0.6645, 0.213, 0.8556], ["O", 0.3828, 0.2953, 0.8485], ["O", 0.3379, 0.1769, 0.6312], ["Zn", 0.8202, 0.4938, 0.9434], ["O", 0.0912, 0.0716, 0.8562], ["O", 0.7442, 0.7894, 0.6889], ["Zn", 0.2387, 0.1821, 0.7112], ["O", 0.9807, 0.4608, 0.6895], ["O", 0.2487, 0.1312, 0.9115], ["O", 0.1692, 0.5127, 0.7374], ["Zn", 0.6751, 0.0888, 0.7556], ["O", 0.161, 0.3415, 0.9631], ["Hf", 0.639, 0.628, 0.7706], ["O", 0.6653, 0.8299, 0.9645], ["O", 0.9984, 0.9898, 0.9638], ["Zn", 0.4178, 0.005, 0.7066], ["O", 0.333, 0.6634, 0.6321], ["Zn", 0.9609, 0.8556, 0.7822], ["Zn", 0.9383, 0.0676, 0.8324], ["Hf", 0.3828, 0.4609, 0.8292], ["O", 0.3251, 0.6705, 0.9634], ["O", 0.228, 0.4328, 0.8601], ["Zn", 0.428, 0.1687, 0.7734], ["O", 0.0362, 0.0514, 0.7979], ["Zn", 0.0838, 0.4419, 0.827], ["Zn", 0.3277, 0.5004, 0.9403], ["Zn", 0.1954, 0.0267, 0.6551], ["O", 0.4814, 0.4746, 0.9633], ["O", 0.4788, 0.6641, 0.8451], ["O", 0.9356, 0.6894, 0.6849], ["O", 0.5008, 0.0082, 0.6301], ["Hf", 0.001, 0.32, 0.7174], ["O", 0.3947, 0.1694, 0.6897], ["Hf", 0.2817, 0.8308, 0.8204], ["Zn", 0.1389, 0.6297, 0.7075], ["Zn", 0.2959, 0.4834, 0.6557], ["O", 0.3437, 0.1707, 0.9654], ["O", 0.665, 0.431, 0.6834], ["O", 0.6914, 0.9416, 0.7339], ["Zn", 0.6602, 0.0142, 0.6529], ["O", 0.9959, 0.5043, 0.6305], ["Zn", 0.7483, 0.6183, 0.7063], ["Hf", 0.7885, 0.4282, 0.7709], ["O", 0.1597, 0.3286, 0.6321], ["Hf", 0.5964, 0.8685, 0.8203], ["O", 0.3608, 0.0572, 0.8117], ["O", 0.9269, 0.4522, 0.8032], ["Hf", 0.3162, 0.6486, 0.8775], ["O", 0.5084, 0.1605, 0.9139], ["O", 0.8315, 0.6325, 0.7831], ["O", 0.6738, 0.8453, 0.6322], ["Zn", 0.5867, 0.6768, 0.6562], ["O", 0.4936, 0.4936, 0.6336], ["O", 0.1748, 0.6455, 0.8439], ["Zn", 0.1818, 0.0432, 0.824], ["O", 0.0018, 0.1594, 0.742], ["O", 0.827, 0.1614, 0.6315], ["Hf", 0.1529, 0.6812, 0.9334], ["Hf", 0.8153, 0.1873, 0.8785], ["O", 0.2217, 0.4177, 0.7982], ["O", 0.6233, 0.2942, 0.7944], ["Zn", 0.1479, 0.2246, 0.7739], ["Zn", 0.8986, 0.8276, 0.6579], ["O", 0.388, 0.7699, 0.7945], ["Zn", 0.3524, 0.8364, 0.6511], ["O", 0.1835, 0.8513, 0.6342], ["O", 0.833, 0.1747, 0.9644], ["O", 0.5129, 0.9899, 0.9642], ["Zn", 0.1722, 0.0133, 0.9446], ["O", 0.7004, 0.7974, 0.7964], ["O", 0.5248, 0.1282, 0.7401], ["O", 0.8308, 0.6618, 0.9646], ["O", 0.4879, 0.7235, 0.9054], ["O", 0.8937, 0.1427, 0.6892], ["Zn", 0.5635, 0.3005, 0.7164], ["Zn", 0.4526, 0.9961, 0.8886], ["Zn", 0.5167, 0.234, 0.8362], ["Zn", 0.3034, 0.5915, 0.771], ["O", 0.8375, 0.3065, 0.7443], ["O", 0.832, 0.6562, 0.6322], ["O", 0.3642, 0.4027, 0.9081], ["Zn", 0.673, 0.8505, 0.8884], ["Hf", 0.8591, 0.5046, 0.6592], ["O", 0.3022, 0.2196, 0.752], ["Zn", 0.064, 0.8417, 0.7135], ["O", 0.0021, 0.2073, 0.899]]}, "definitions": "The barrier for holes is the channel's valence edge less the insulator's, and that for electrons is the insulator's conduction edge less the channel's. By our own rule, the glass's valence edge passes over one filled level for every 20 anions, which in oxides usually puts it 0.2 to 0.7 eV under the highest, and with nitrogen can put it further. Its conduction edge passes over up to as many empty levels that are spread over fewer than ten atoms.", "run_times": ["r²SCAN and HSE06 on the channel's crystal (8 atoms): 8 s on 16 vCPUs (Intel Xeon).", "melt, quench and vibrations of the glass with PET-MAD, 6 runs (122 atoms): 1,444 to 3,245 s each on 4 vCPUs (AMD EPYC, Intel Xeon).", "r²SCAN relaxation of the glass in the DFT code, 6 runs (122 atoms): 225 to 778 s each on 16 vCPUs (Intel Xeon).", "levels of the glass in the DFT code, once with HSE06 and twice with dielectric-dependent PBE0, 6 runs (122 atoms): 836 to 1,852 s each on 16 vCPUs (Intel Xeon).", "melt and quench of the insulator on the channel with PET-MAD, 10 runs (295 atoms): 1,008 to 1,310 s each on 16 vCPUs (AMD EPYC, Intel Xeon).", "r²SCAN relaxation of the stack in the DFT code, 10 runs (391 atoms): 294 to 875 s each on 16 vCPUs (Intel Xeon)."]}